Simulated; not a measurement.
{"formula": "AgIn5Te8", "space_group": "P-42m", "property": "phonon spectrum", "method": {"name": "harmonic phonons by finite displacements in r²SCAN+rVV10", "program": "The DFT code for the forces and phonopy 4.13 for the interpolation, with our own scripts for the force constants and sums", "known_error": "In our tests of r²SCAN on insulators without moments, the highest optical frequency at Γ, without any longitudinal shift, was typically 1.3% from the measured one (91 crystals) and the entropy at 298 K 1.2% (62), with nine in ten within about 6 and 4%, but one soft polar mode was 30% too low."}, "notes": ["The force constants are from frozen waves at 6 distinct wavevectors, on a superlattice that is at least 12 Å across.", "The LO–TO splitting is from Born charges and ε∞ found by perturbation theory with r²SCAN.", "The sums over the modes are given whether or not the crystal survives to each temperature, and leave out anharmonicity and thermal expansion.", "An instability between the calculated wavevectors could be missed, as could a weak one to a uniform strain.", "The Debye temperature is that of a Debye spectrum with the same mean frequency, and can lie far from the usual one, which rests on the sound waves.", "The dispersion's lines are in the reciprocal axes of the conventional cell, and run from Γ up to the wave that doubles the primitive cell. A point with * is interpolated, which is least sure for the lowest branches, and can make a real mode imaginary. At ζ = 0 the longitudinal modes have their shift for that direction.", "The values leave out spin–orbit coupling.", "The remaining notes are on the crystal's structure and ground state.", "r²SCAN+rVV10 puts Cu's and Ag's filled d levels too high, so such a compound's gap is typically 0.6 to 1.1 eV too narrow, and can close.", "With spin–orbit coupling a gap in r²SCAN+rVV10 is usually too narrow, so it needn't be nearer the real one than the gap without."], "structure": {"cell": {"a": 6.23, "c": 12.595}, "sites": [["Ag", "1a", 0, 0, 0], ["In", "1b", 0.5, 0.5, 0.5], ["In", "4m", 0, 0.5, 0.244], ["Te", "4n", 0.2232, 0.2232, 0.3877], ["Te", "4n", 0.2727, 0.2727, 0.8883]], "relaxed_in": "r²SCAN+rVV10", "starting_structure": "a calculated one from the Materials Project"}, "values": {"has_imaginary_modes": false, "highest_frequency_cm-1": 191, "optical_frequencies_at_gamma_cm-1": [29, 29, 36, 36, 41, 44, 44, 44, 54, 54, 60, 60, 64, 64, 71, 98, 102, 116, 122, 122, 122, 124, 131, 133, 137, 137, 145, 145, 153, 166, 166, 170, 171, 171, 175, 175, 175, 180, 191], "frequencies_at_zone_boundary_cm-1": {"Z": [20, 20, 22, 22, 31, 34, 34, 34, 45, 45, 48, 48, 50, 60, 60, 63, 63, 72, 99, 104, 118, 120, 122, 122, 124, 129, 131, 137, 137, 145, 145, 157, 167, 167, 171, 171, 172, 173, 174, 174, 190, 191], "M": [23, 23, 26, 27, 27, 30, 35, 37, 37, 42, 44, 44, 53, 53, 62, 65, 71, 85, 113, 113, 113, 120, 122, 122, 122, 132, 132, 137, 137, 142, 150, 151, 166, 166, 171, 172, 172, 175, 175, 176, 184, 184], "A": [24, 24, 30, 31, 33, 33, 34, 35, 40, 46, 46, 47, 48, 48, 57, 62, 71, 89, 110, 113, 113, 121, 121, 124, 124, 130, 130, 137, 137, 142, 151, 151, 166, 166, 170, 172, 172, 176, 176, 176, 183, 183], "R": [30, 32, 38, 38, 39, 45, 46, 46, 51, 52, 54, 55, 58, 59, 61, 62, 66, 72, 94, 104, 108, 110, 116, 117, 122, 130, 132, 140, 141, 146, 154, 154, 166, 167, 169, 171, 171, 172, 176, 178, 183, 183], "X": [32, 32, 34, 35, 39, 40, 43, 48, 52, 52, 52, 57, 60, 61, 62, 64, 65, 72, 95, 106, 108, 110, 115, 117, 122, 130, 131, 140, 140, 146, 154, 154, 166, 168, 169, 169, 171, 173, 176, 176, 183, 184]}, "dispersion_cm-1": {"(ζ, 0, 0)": {"ζ = 0": [0, 0, 0, 29, 30, 35, 36, 41, 44, 44, 45, 54, 54, 60, 60, 64, 64, 71, 98, 102, 116, 122, 122, 124, 124, 131, 133, 137, 142, 145, 145, 153, 166, 168, 170, 171, 175, 175, 175, 180, 184, 191], "ζ = 1/4*": [21, 24, 33, 34, 35, 39, 43, 45, 47, 47, 49, 50, 56, 56, 61, 63, 65, 72, 97, 104, 110, 115, 121, 123, 125, 128, 130, 138, 143, 147, 149, 151, 166, 168, 170, 171, 174, 175, 175, 180, 182, 185], "ζ = 1/2": [32, 32, 34, 35, 39, 40, 43, 48, 52, 52, 52, 57, 60, 61, 62, 64, 65, 72, 95, 106, 108, 110, 115, 117, 122, 130, 131, 140, 140, 146, 154, 154, 166, 168, 169, 169, 171, 173, 176, 176, 183, 184]}, "(ζ, ζ, 0)": {"ζ = 0": [0, 0, 0, 29, 30, 35, 36, 41, 44, 44, 45, 54, 54, 60, 60, 64, 64, 71, 98, 102, 116, 122, 122, 124, 124, 131, 133, 137, 142, 145, 145, 153, 166, 168, 170, 171, 175, 175, 175, 180, 184, 191], "ζ = 1/4*": [20, 29, 33, 35, 35, 39, 41, 42, 46, 48, 49, 52, 54, 57, 58, 59, 68, 77, 99, 108, 110, 116, 119, 120, 125, 128, 131, 138, 145, 147, 148, 152, 167, 168, 170, 173, 173, 174, 175, 179, 179, 185], "ζ = 1/2": [23, 23, 26, 27, 27, 30, 35, 37, 37, 42, 44, 44, 53, 53, 62, 65, 71, 85, 113, 113, 113, 120, 122, 122, 122, 132, 132, 137, 137, 142, 150, 151, 166, 166, 171, 172, 172, 175, 175, 176, 184, 184]}, "(0, 0, ζ)": {"ζ = 0": [0, 0, 0, 29, 29, 35, 35, 41, 44, 44, 44, 54, 54, 60, 60, 64, 64, 73, 98, 103, 116, 122, 122, 122, 124, 131, 133, 137, 137, 145, 145, 157, 166, 166, 170, 171, 171, 175, 175, 175, 191, 191], "ζ = 1/4*": [11, 11, 17, 27, 27, 35, 35, 42, 43, 45, 45, 51, 52, 60, 60, 63, 63, 72, 99, 103, 117, 121, 122, 122, 124, 130, 132, 137, 137, 145, 145, 157, 167, 167, 171, 171, 171, 174, 174, 175, 191, 191], "ζ = 1/2": [20, 20, 22, 22, 31, 34, 34, 34, 45, 45, 48, 48, 50, 60, 60, 63, 63, 72, 99, 104, 118, 120, 122, 122, 124, 129, 131, 137, 137, 145, 145, 157, 167, 167, 171, 171, 172, 173, 174, 174, 190, 191]}}, "density_of_states": {"bin_width_cm-1": 10, "percent_of_modes": [0, 1, 5, 9, 11, 8, 6, 2, 1, 2, 3, 7, 7, 5, 6, 4, 6, 13, 4, 0]}, "mean_frequency_cm-1": 104, "mean_frequency_by_element_cm-1": {"Ag": 78, "In": 114, "Te": 101}, "debye_temperature_of_the_mean_frequency_K": 200, "widest_gap_cm-1": 8, "branch_groups": [{"branches": 32, "range_cm-1": [0, 157], "kinetic_energy_percent": {"Te": 62, "In": 29}}, {"branches": 10, "range_cm-1": [165, 191], "kinetic_energy_percent": {"In": 57, "Te": 43}}], "zero_point_energy_meV_per_atom": 19.4, "vibrational_free_energy_meV_per_atom": {"50 K": 17, "100 K": 9, "200 K": -23, "298 K": -66, "600 K": -242, "1000 K": -536}, "vibrational_entropy_J_per_K_mol_atoms": {"50 K": 10.2, "100 K": 21.9, "200 K": 37.3, "298 K": 46.8, "600 K": 64.0, "1000 K": 76.7}, "isochoric_heat_capacity_J_per_K_mol_atoms": {"50 K": 13.2, "100 K": 20.2, "200 K": 23.5, "298 K": 24.3, "600 K": 24.8, "1000 K": 24.9}, "isochoric_specific_heat_at_298_K_J_per_g_K": 0.2, "mean_on_site_force_constant_N_per_m": {"Ag": 50, "In": 111, "Te": 97}, "rms_displacement_along_one_axis_at_298_K_Å": {"Ag": 0.181, "In": 0.133, "Te": 0.131}, "rms_displacement_along_one_axis_at_0_K_Å": {"Ag": 0.054, "In": 0.044, "Te": 0.043}, "rms_displacement_by_axis_at_298_K_Å": {"Ag": {"c": 0.184, "perpendicular to c": 0.18}, "In": {"c": 0.136, "perpendicular to c": 0.132}, "Te": {"c": 0.127, "perpendicular to c": 0.133}}}, "ground_state": {"method": "r²SCAN+rVV10", "program": "dft", "energy_above_hull_meV_per_atom": 0, "magnetic_order": "none"}, "notes_on_the_results": {"notes": ["The optical frequencies at Γ are without the shift of the longitudinal modes, which takes none above the highest.", "The zone's boundary is listed only where a wave doubles the cell. The softest mode there has 57% of its kinetic energy on Te and 38% on In, and moves the atoms mostly perpendicular to c."]}, "run_times": {"this_property": ["r²SCAN+rVV10 single point (14 atoms, 128 k-points): 58 s on 4 vCPUs (AMD EPYC).", "r²SCAN+rVV10 single point, 57 runs: from 35 s (14 atoms, 128 k-points) to 2.0 min (28 atoms, 64 k-points) on 16 vCPUs (AMD EPYC), summing to 66 min.", "r²SCAN DFPT permittivity and Born charges with their ground state (14 atoms, 72 k-points, further k-points of its own for the field's response): 8 s on one H100 GPU.", "phonopy, phonon spectrum and thermal properties from given force constants (14 atoms): 2 s on 4 vCPUs (AMD EPYC).", "phonopy, phonon density of states from given force constants (14 atoms): 1 s on 4 vCPUs (AMD EPYC).", "phonopy, phonon dispersion from given force constants (14 atoms): 1 s on 4 vCPUs (AMD EPYC).", "Together these used 18 vCPU-hours and 8 s of an H100."]}}